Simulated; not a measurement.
{"formula": "YCu2F6", "space_group": "C2/m", "property": "phonon spectrum", "method": {"name": "harmonic phonons by finite displacements in r²SCAN", "program": "The DFT code for the forces and phonopy 4.13 for the interpolation, with our own scripts for the force constants and sums", "known_error": "In our tests on crystals that r²SCAN makes magnetic metals, the highest optical frequency at Γ, without any longitudinal shift, was typically 4% from the measured one and at worst 19% (12 crystals), but it gave a stable ferromagnet (hcp Co) a large imaginary mode in two programs."}, "notes": ["The force constants are from frozen waves at 6 distinct wavevectors, on a superlattice that is at least 7 Å across. The softest waves were calculated again with more k-points.", "The electrons are smeared by 0.15 eV, which weakens any anomaly that comes from the Fermi surface.", "The sums over the modes are given whether or not the crystal survives to each temperature, and leave out anharmonicity, thermal expansion, the electrons' part and the spins' part.", "The k-points can move a metal's low modes far: in our tests a denser mesh raised one by half in one metal, and made a large imaginary one real in another.", "The spectrum is that of this magnetic state, and weak moments that the real metal lacks could hide an instability.", "An instability that the Fermi surface causes between the calculated wavevectors could be missed, as could a weak one to a uniform strain.", "The Debye temperature is that of a Debye spectrum with the same mean frequency, and can lie far from the usual one, which rests on the sound waves.", "Wavevectors q are in the reciprocal axes of the conventional cell.", "The remaining notes are on the crystal's structure and ground state.", "Without a U, r²SCAN can turn an insulating oxide or halide with moments into a metal.", "r²SCAN can give a metal moments that are too large, or that the real one lacks, and can choose the wrong order."], "caution": "Some of these results are doubtful; see the notes after them.", "structure": {"cell": {"a": 10.804, "b": 3.926, "c": 7.133, "beta": 126.32}, "sites": [["Y", "2a", 0, 0, 0], ["Cu", "4i", 0.1815, 0, 0.6327], ["F", "4i", -0.0009, 0, 0.3069], ["F", "4i", 0.2585, 0, 0.3312], ["F", "4i", 0.3717, 0, 0.9571]], "relaxed_in": "r²SCAN", "starting_structure": "a calculated one from the Alexandria database"}, "values": {"has_imaginary_modes": null, "highest_frequency_cm-1": 492, "optical_frequencies_at_gamma_cm-1": [61, 74, 98, 117, 129, 139, 141, 141, 164, 195, 231, 239, 263, 287, 290, 298, 304, 310, 335, 384, 408, 414, 427, 468], "frequencies_at_zone_boundary_cm-1": {"q = (1, 0, 1/2)": [3, 42, 73, 82, 85, 103, 113, 119, 128, 130, 150, 176, 203, 229, 243, 263, 277, 290, 298, 307, 322, 351, 409, 414, 414, 415, 442], "q = (1, 0, 0)": [29, 50, 64, 87, 93, 110, 114, 126, 144, 147, 149, 153, 178, 227, 229, 264, 277, 283, 290, 297, 321, 338, 383, 412, 412, 413, 492], "q = (1/2, 1/2, 0)": [47, 67, 82, 94, 113, 119, 132, 134, 160, 167, 172, 192, 206, 210, 217, 243, 258, 276, 312, 318, 319, 326, 360, 362, 390, 422, 470], "q = (0, 0, 1/2)": [48, 52, 79, 87, 89, 105, 106, 124, 131, 138, 143, 162, 172, 221, 235, 253, 269, 272, 289, 297, 336, 358, 368, 411, 413, 430, 488], "q = (1/2, 1/2, 1/2)": [59, 76, 89, 105, 108, 123, 127, 135, 150, 167, 174, 193, 206, 210, 235, 237, 253, 272, 313, 318, 318, 329, 346, 387, 388, 433, 454]}, "dispersion_cm-1": {"(ζ, 0, 0)": {"ζ = 0": [0, 0, 0, 61, 74, 98, 117, 129, 139, 141, 141, 164, 195, 231, 239, 263, 287, 290, 298, 304, 310, 335, 384, 408, 414, 427, 468], "ζ = 1/2*": [33, 34, 69, 78, 80, 92, 119, 122, 129, 133, 146, 161, 205, 220, 245, 254, 275, 288, 290, 298, 330, 352, 363, 409, 414, 422, 483], "ζ = 1": [29, 50, 64, 87, 93, 110, 114, 126, 144, 147, 149, 153, 178, 227, 229, 264, 277, 283, 290, 297, 321, 338, 383, 412, 412, 413, 492]}, "(0, ζ, 0)": {"ζ = 0": [0, 0, 0, 61, 74, 98, 117, 129, 139, 141, 141, 164, 195, 231, 239, 263, 287, 290, 298, 304, 310, 335, 384, 408, 414, 427, 468], "ζ = 1/2*": [53, 73, 78, 94, 111, 122, 128, 141, 157, 163, 173, 192, 209, 216, 223, 237, 248, 287, 311, 313, 322, 323, 355, 365, 400, 410, 472], "ζ = 1": [29, 50, 64, 87, 93, 110, 114, 126, 144, 147, 149, 153, 178, 227, 229, 264, 277, 283, 290, 297, 321, 338, 383, 412, 412, 413, 492]}, "(0, 0, ζ)": {"ζ = 0": [0, 0, 0, 61, 74, 98, 117, 129, 139, 141, 141, 164, 195, 231, 239, 263, 287, 290, 298, 304, 310, 335, 384, 408, 414, 427, 468], "ζ = 1/4*": [32, 33, 65, 70, 79, 101, 108, 120, 137, 138, 143, 161, 199, 219, 244, 258, 269, 287, 289, 298, 328, 351, 370, 410, 414, 430, 478], "ζ = 1/2": [48, 52, 79, 87, 89, 105, 106, 124, 131, 138, 143, 162, 172, 221, 235, 253, 269, 272, 289, 297, 336, 358, 368, 411, 413, 430, 488]}}, "density_of_states": {"bin_width_cm-1": 25, "percent_of_modes": [0, 3, 6, 7, 9, 9, 7, 4, 7, 6, 5, 4, 8, 5, 4, 5, 5, 2, 2, 1]}, "mean_frequency_cm-1": 227, "mean_frequency_by_element_cm-1": {"Y": 175, "Cu": 161, "F": 258}, "debye_temperature_of_the_mean_frequency_K": 436, "widest_gap_cm-1": 0, "zero_point_energy_meV_per_atom": 42.3, "vibrational_free_energy_meV_per_atom": {"50 K": 42, "100 K": 39, "200 K": 23, "298 K": -2, "600 K": -119, "1000 K": -333}, "vibrational_entropy_J_per_K_mol_atoms": {"50 K": 3.0, "100 K": 9.0, "200 K": 20.1, "298 K": 28.5, "600 K": 44.8, "1000 K": 57.3}, "isochoric_heat_capacity_J_per_K_mol_atoms": {"50 K": 5.5, "100 K": 12.3, "200 K": 19.5, "298 K": 22.1, "600 K": 24.2, "1000 K": 24.7}, "isochoric_specific_heat_at_298_K_J_per_g_K": 0.604, "mean_on_site_force_constant_N_per_m": {"Y": 202, "Cu": 136, "F": 90}, "rms_displacement_along_one_axis_at_298_K_Å": null, "rms_displacement_along_one_axis_at_0_K_Å": null, "rms_displacement_by_axis_at_298_K_Å": null}, "ground_state": {"method": "r²SCAN", "program": "dft", "energy_above_hull_meV_per_atom": 120, "magnetic_order": "ferromagnetic", "kind_of_order_is_decided_in_this_method": false}, "notes_on_the_results": {"notes": ["No mode is imaginary at the wavevectors that were calculated. Between them the interpolation dips to 25i cm⁻¹ in a few modes, which is probably its own error. Calculated directly at q = (1/6, 1/6, −1/6), where it gave 19i, the lowest mode is 29 cm⁻¹.", "The mode of 3 cm⁻¹ at q = (1, 0, 1/2) is within the calculation's noise of zero, and so might be imaginary.", "The zone's boundary is listed only where a wave doubles the cell. The softest mode there has 41% of its kinetic energy on Cu, 32% on F and 27% on Y, and moves the atoms mostly along b.", "The spectrum has no gap wider than 6 cm⁻¹.", "The displacements are unsettled and may be far off, and the sums at 50 to 200 K are less sure than the rest, since they rest on the longest waves, which the interpolation makes too soft.", "It's calculated as a metal, without LO–TO splitting, so if the real crystal has a gap, the top of each band of modes may be too low.", "The forces are those of its calculated ferromagnetic order at 0 K.", "The dispersion's lines are in the reciprocal axes of the conventional cell, and run from Γ up to the wave that doubles the primitive cell. A point with * is interpolated, which is least sure for the lowest branches, and can make a real mode imaginary. On a superlattice under 10 Å across, a low mode with * can be off by half or more, as one was in our test of HfVGe. Here the interpolation may well make the lowest modes too soft.", "The remaining notes are on the crystal's structure and ground state.", "The magnetic order is undecided, since the lowest states are too close to rank with confidence."]}, "run_times": {"this_property": ["r²SCAN single point, 117 runs (spin-polarised): from 31 s (9 atoms, 504 k-points) to 11 min (54 atoms, 98 k-points) on 16 vCPUs, summing to 4.3 h.", "phonopy, phonon spectrum and thermal properties from given force constants (9 atoms): 1 s on 4 vCPUs (AMD EPYC).", "phonopy, phonon density of states from given force constants (9 atoms): 2 s on 4 vCPUs (Intel Xeon).", "phonopy, phonon dispersion from given force constants (9 atoms): 2 s on 4 vCPUs (Intel Xeon).", "Together these used 69 vCPU-hours."]}}